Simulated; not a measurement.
{"material": "amorphous Zn₀.₈Ti₀.₂O₁.₂ on GaN", "family": "amorphous insulators on GaN and silicon carbide", "design": {"channel": "GaN", "host": "Zn", "guest": "Ti", "share": 0.2, "nitrogen": 0}, "what": "one cell of amorphous Zn₀.₈Ti₀.₂O₁.₂", "formula": "Ti12Zn48O72", "method": "Quenched from the melt with the learned potential PET-MAD, which also gave the vibrations, and relaxed with its cell in r²SCAN (our DFT code). The gap with vibrations is from one snapshot, so its difference from the gap at rest is noisy. A gap is at Γ. It passes over one filled level for every 20 anions, and up to as many empty ones that are spread over fewer than ten atoms. The optical permittivity is from r²SCAN in VASP.", "check_against_measurements": {"summary": "Barriers for holes were compared with 18 photoemission values from three groups, mostly of simple oxides on GaN. A change of insulator within one group's values was 0.63 eV off, against 1.03 eV for predicting no change, but among the metal oxides alone it was hardly better than predicting no change. Barriers for electrons failed the same check (1.6 eV off, no better than no change), and oxynitrides, the interface's own dipole and the other properties are unchecked.", "properties": {"barrier for holes": {"bar": "missed, with an error in a change of 0.63 eV, where 0.5 was allowed and predicting no change gives 1.03", "least_change_taken_as_resolved": "0.65 eV"}}, "failed": {"barrier for electrons": "an error in a change of 1.63 eV, against a bar of 0.50 and 1.60 for predicting no change"}}, "known_limit": "Against 12 measured cases on GaN and SiC, ten of this method's conduction edges were within about 0.8 eV, as often high as low. MgO's was about 3 eV too low, and that of an oxide of Al and Ti 1.5 eV too high. So a change in the barrier for electrons between insulators was no better than predicting none.", "caveats": ["By our own rule, a cell is partly crystallised if its cations' strongest Bragg peak is over half a perfect crystal's. Glassy ones have 0.15 to 0.4 of it, and some lie between.", "The hybrid's gaps of these glasses can miss those of real films by about 2 eV either way. Silica's is 9.9 eV against a measured 8.9 (Afanas'ev and Stesmans, 2000), and MgO's barriers on GaN are 2.3 eV for holes and 0.1 for electrons, against a measured 1.2 and 2.8 (Supardan and colleagues, 2019)."], "quench_ps": 15.6, "partly_crystallised": false, "density_g_cm3": 4.915, "optical_permittivity_zz": 4.065, "gap_ev": {"r2scan": 2.401, "hse06": 3.604, "dielectric_dependent_pbe0": 4.297, "dielectric_dependent_pbe0_with_vibrations": 4.127}, "cations": {"Ti": {"anions_around": 4.75, "median_bond_angstrom": 1.874}, "Zn": {"anions_around": 4.188, "median_bond_angstrom": 1.99}}, "largest_force_left_ev_angstrom": 0.045, "structure_from_learned_potential": {"lattice_angstrom": [[11.906, 0.0, 0.0], [0.0, 11.906, 0.0], [0.0, 0.0, 11.906]], "sites_fractional": [["O", 0.4072, 0.2766, 0.2696], ["Ti", 0.7415, 0.0963, 0.6446], ["Zn", 0.6674, 0.7019, 0.777], ["Zn", 0.1957, 0.461, 0.7197], ["O", 0.4805, 0.4872, 0.2043], ["O", 0.034, 0.7638, 0.2522], ["O", 0.9185, 0.3514, 0.4729], ["O", 0.3942, 0.7239, 0.7022], ["Zn", 0.9143, 0.7563, 0.8638], ["O", 0.4737, 0.3757, 0.4872], ["Zn", 0.8421, 0.847, 0.6111], ["O", 0.6073, 0.0548, 0.2868], ["O", 0.6311, 0.1074, 0.7719], ["Zn", 0.8686, 0.5303, 0.7354], ["O", 0.264, 0.505, 0.3445], ["O", 0.2124, 0.9109, 0.5959], ["Zn", 0.4083, 0.4262, 0.3482], ["Zn", 0.3462, 0.1332, 0.2342], ["Ti", 0.0986, 0.9058, 0.696], ["O", 0.8173, 0.8797, 0.4121], ["O", 0.8791, 0.1384, 0.5744], ["O", 0.2197, 0.3928, 0.1169], ["Zn", 0.9337, 0.8885, 0.291], ["O", 0.1839, 0.2912, 0.7877], ["O", 0.2116, 0.8601, 0.1603], ["Zn", 0.8481, 0.2244, 0.9519], ["O", 0.1997, 0.3749, 0.5644], ["O", 0.7577, 0.4793, 0.1018], ["Ti", 0.1004, 0.1052, 0.893], ["Zn", 0.1181, 0.9902, 0.1255], ["Ti", 0.9007, 0.1464, 0.1836], ["Zn", 0.7307, 0.0172, 0.3848], ["O", 0.3898, 0.7163, 0.2635], ["Zn", 0.7457, 0.7649, 0.324], ["Zn", 0.169, 0.8326, 0.3258], ["O", 0.4254, 0.0344, 0.1368], ["Zn", 0.8882, 0.2986, 0.6275], ["Zn", 0.0433, 0.5415, 0.0056], ["O", 0.0296, 0.5164, 0.1821], ["Zn", 0.1912, 0.5318, 0.4885], ["O", 0.1862, 0.1125, 0.2117], ["O", 0.7945, 0.9732, 0.7149], ["Zn", 0.8728, 0.507, 0.4661], ["Zn", 0.69, 0.62, 0.565], ["Zn", 0.3633, 0.3324, 0.5994], ["O", 0.2412, 0.6545, 0.0296], ["O", 0.6495, 0.9654, 0.0213], ["Zn", 0.5463, 0.8438, 0.9944], ["O", 0.1545, 0.5118, 0.8763], ["Zn", 0.4301, 0.8573, 0.7897], ["O", 0.0015, 0.2276, 0.1094], ["O", 0.0731, 0.9849, 0.969], ["O", 0.1065, 0.3233, 0.3102], ["Zn", 0.0997, 0.7513, 0.1021], ["O", 0.4595, 0.9723, 0.6687], ["Zn", 0.4753, 0.9759, 0.3322], ["Zn", 0.6969, 0.3303, 0.0988], ["Zn", 0.0397, 0.3533, 0.851], ["Zn", 0.3287, 0.7894, 0.063], ["Zn", 0.5798, 0.892, 0.579], ["O", 0.8358, 0.8776, 0.9368], ["Zn", 0.1808, 0.1896, 0.6572], ["O", 0.3626, 0.4723, 0.6989], ["O", 0.6609, 0.2571, 0.4192], ["O", 0.8784, 0.1079, 0.3495], ["O", 0.6913, 0.4704, 0.5057], ["O", 0.9699, 0.7815, 0.7093], ["O", 0.3934, 0.3855, 0.9695], ["O", 0.5933, 0.8289, 0.8353], ["Zn", 0.731, 0.5583, 0.2297], ["Zn", 0.5827, 0.078, 0.115], ["O", 0.4454, 0.6132, 0.4996], ["O", 0.2255, 0.1576, 0.9808], ["Zn", 0.3134, 0.2759, 0.8872], ["O", 0.9844, 0.9413, 0.578], ["Ti", 0.1598, 0.4441, 0.2464], ["O", 0.1667, 0.6092, 0.6337], ["O", 0.8199, 0.2904, 0.2199], ["O", 0.6585, 0.0349, 0.5347], ["O", 0.7979, 0.6213, 0.8471], ["O", 0.1242, 0.0522, 0.7482], ["O", 0.6892, 0.7756, 0.6116], ["O", 0.1778, 0.8077, 0.785], ["O", 0.5187, 0.2791, 0.6849], ["O", 0.2529, 0.7564, 0.4439], ["Zn", 0.1822, 0.0863, 0.3722], ["O", 0.7981, 0.1155, 0.0701], ["Zn", 0.6992, 0.9549, 0.8467], ["O", 0.1032, 0.1525, 0.5067], ["Zn", 0.4425, 0.3465, 0.1161], ["Ti", 0.4722, 0.1293, 0.7247], ["Zn", 0.9239, 0.3921, 0.1419], ["O", 0.6221, 0.6741, 0.268], ["O", 0.0211, 0.6984, 0.9723], ["O", 0.0361, 0.5711, 0.4486], ["Ti", 0.448, 0.5881, 0.6555], ["O", 0.5918, 0.5749, 0.7029], ["O", 0.5754, 0.2412, 0.1298], ["O", 0.0679, 0.9658, 0.3708], ["O", 0.7269, 0.3289, 0.9232], ["O", 0.3861, 0.8909, 0.9437], ["Zn", 0.9849, 0.6243, 0.3058], ["Zn", 0.0134, 0.6552, 0.5999], ["Ti", 0.4974, 0.6386, 0.1885], ["O", 0.7851, 0.8405, 0.1778], ["Zn", 0.08, 0.3227, 0.469], ["O", 0.4907, 0.7077, 0.0549], ["Ti", 0.6175, 0.3438, 0.5387], ["Ti", 0.8062, 0.9399, 0.0694], ["Zn", 0.2856, 0.5011, 0.9904], ["O", 0.4125, 0.1393, 0.8595], ["O", 0.3381, 0.0403, 0.3918], ["O", 0.9466, 0.9934, 0.1604], ["Zn", 0.2493, 0.7499, 0.629], ["Ti", 0.9819, 0.0541, 0.4803], ["Zn", 0.3374, 0.0078, 0.5527], ["O", 0.727, 0.2745, 0.65], ["Zn", 0.1644, 0.2405, 0.1154], ["O", 0.9436, 0.4177, 0.9751], ["Zn", 0.3556, 0.0441, 0.9892], ["Zn", 0.8191, 0.2642, 0.3835], ["Zn", 0.5608, 0.2204, 0.2988], ["O", 0.341, 0.1618, 0.6258], ["Ti", 0.3979, 0.7316, 0.4149], ["Zn", 0.7937, 0.4875, 0.9426], ["O", 0.9765, 0.1946, 0.8707], ["O", 0.8559, 0.607, 0.5966], ["Zn", 0.1674, 0.6814, 0.8775], ["Zn", 0.6421, 0.2837, 0.7961], ["O", 0.4877, 0.8553, 0.4427], ["O", 0.8257, 0.6127, 0.3426], ["O", 0.9587, 0.4053, 0.7204]]}, "structure_after_r2scan": {"lattice_angstrom": [[12.137, -0.005, -0.492], [-0.005, 11.499, 0.371], [-0.492, 0.371, 11.809]], "sites_fractional": [["O", 0.4082, 0.2704, 0.2629], ["Ti", 0.7523, 0.0775, 0.6521], ["Zn", 0.6534, 0.7023, 0.7694], ["Zn", 0.2136, 0.4611, 0.7164], ["O", 0.4937, 0.4825, 0.2184], ["O", 0.0338, 0.7612, 0.2871], ["O", 0.9046, 0.3566, 0.4811], ["O", 0.3965, 0.7083, 0.7108], ["Zn", 0.9149, 0.7868, 0.873], ["O", 0.4812, 0.3701, 0.4898], ["Zn", 0.8385, 0.8244, 0.5882], ["O", 0.5973, 0.0547, 0.2978], ["O", 0.6419, 0.0865, 0.7772], ["Zn", 0.8607, 0.5794, 0.7076], ["O", 0.2739, 0.5008, 0.3315], ["O", 0.2088, 0.9042, 0.5849], ["Zn", 0.4104, 0.4136, 0.3443], ["Zn", 0.322, 0.1383, 0.225], ["Ti", 0.1154, 0.8997, 0.7026], ["O", 0.8123, 0.8736, 0.4152], ["O", 0.8789, 0.1257, 0.582], ["O", 0.1964, 0.394, 0.1061], ["Zn", 0.9348, 0.8858, 0.3134], ["O", 0.1802, 0.2932, 0.7862], ["O", 0.1907, 0.8636, 0.1675], ["Zn", 0.8877, 0.2645, 0.9426], ["O", 0.2093, 0.3715, 0.5597], ["O", 0.771, 0.4984, 0.0796], ["Ti", 0.0928, 0.124, 0.8649], ["Zn", 0.0951, 0.995, 0.1078], ["Ti", 0.8913, 0.1407, 0.1833], ["Zn", 0.7257, 0.0171, 0.3939], ["O", 0.4024, 0.724, 0.2389], ["Zn", 0.7468, 0.7445, 0.343], ["Zn", 0.1699, 0.858, 0.34], ["O", 0.4183, 0.0393, 0.1497], ["Zn", 0.8969, 0.2963, 0.644], ["Zn", 0.0667, 0.549, 0.0098], ["O", 0.0339, 0.5221, 0.1857], ["Zn", 0.2177, 0.5392, 0.4732], ["O", 0.1675, 0.115, 0.1968], ["O", 0.7974, 0.9345, 0.7121], ["Zn", 0.8314, 0.5092, 0.4628], ["Zn", 0.6245, 0.6286, 0.5259], ["Zn", 0.3718, 0.3284, 0.5947], ["O", 0.2335, 0.6491, 0.0288], ["O", 0.636, 0.9504, 0.0522], ["Zn", 0.5481, 0.8193, 0.0081], ["O", 0.154, 0.5237, 0.8608], ["Zn", 0.4013, 0.8416, 0.8083], ["O", 0.9805, 0.211, 0.0782], ["O", 0.0468, 0.0067, 0.9481], ["O", 0.1163, 0.3044, 0.3161], ["Zn", 0.0681, 0.757, 0.1314], ["O", 0.4556, 0.9648, 0.6741], ["Zn", 0.4538, 0.9852, 0.3205], ["Zn", 0.7042, 0.3396, 0.0892], ["Zn", 0.0458, 0.3936, 0.8286], ["Zn", 0.3055, 0.7836, 0.093], ["Zn", 0.5679, 0.894, 0.5857], ["O", 0.8184, 0.8856, 0.9478], ["Zn", 0.186, 0.2061, 0.6457], ["O", 0.3729, 0.4455, 0.7133], ["O", 0.6673, 0.2714, 0.4191], ["O", 0.8714, 0.1045, 0.353], ["O", 0.693, 0.4779, 0.5354], ["O", 0.025, 0.7788, 0.7648], ["O", 0.3854, 0.3873, 0.9704], ["O", 0.5779, 0.8148, 0.8471], ["Zn", 0.7575, 0.6403, 0.1458], ["Zn", 0.5794, 0.0798, 0.1246], ["O", 0.4539, 0.6119, 0.5121], ["O", 0.2217, 0.1499, 0.9704], ["Zn", 0.3193, 0.268, 0.8844], ["O", 0.9856, 0.9215, 0.5844], ["Ti", 0.1598, 0.4345, 0.2447], ["O", 0.1826, 0.6064, 0.6164], ["O", 0.8353, 0.2977, 0.2125], ["O", 0.6569, 0.0338, 0.5393], ["O", 0.8032, 0.6462, 0.8302], ["O", 0.1274, 0.0571, 0.7363], ["O", 0.6695, 0.7637, 0.6057], ["O", 0.2326, 0.8312, 0.7982], ["O", 0.5331, 0.2644, 0.684], ["O", 0.2679, 0.7438, 0.4296], ["Zn", 0.1602, 0.1252, 0.362], ["O", 0.7701, 0.1039, 0.1021], ["Zn", 0.6906, 0.9334, 0.8413], ["O", 0.0916, 0.162, 0.5093], ["Zn", 0.4517, 0.3502, 0.1156], ["Ti", 0.476, 0.1173, 0.7318], ["Zn", 0.9151, 0.4205, 0.1366], ["O", 0.5999, 0.675, 0.3544], ["O", 0.0102, 0.7067, 0.9944], ["O", 0.0576, 0.5242, 0.4321], ["Ti", 0.4519, 0.572, 0.6742], ["O", 0.5901, 0.5541, 0.7291], ["O", 0.5842, 0.2518, 0.1323], ["O", 0.0637, 0.9795, 0.3788], ["O", 0.7408, 0.3317, 0.9226], ["O", 0.3926, 0.8662, 0.9783], ["Zn", 0.9747, 0.6109, 0.3123], ["Zn", 0.0276, 0.5891, 0.5795], ["Ti", 0.5261, 0.6333, 0.2206], ["O", 0.7896, 0.7997, 0.1818], ["Zn", 0.0652, 0.3485, 0.4654], ["O", 0.5957, 0.6795, 0.0988], ["Ti", 0.6258, 0.336, 0.5466], ["Ti", 0.7891, 0.9308, 0.0834], ["Zn", 0.2827, 0.5036, 0.9843], ["O", 0.4202, 0.1297, 0.8669], ["O", 0.313, 0.0426, 0.3847], ["O", 0.9359, 0.9806, 0.1644], ["Zn", 0.2639, 0.7489, 0.6113], ["Ti", 0.9811, 0.0515, 0.4905], ["Zn", 0.3284, 0.0113, 0.5483], ["O", 0.7393, 0.2615, 0.6596], ["Zn", 0.1423, 0.2404, 0.0833], ["O", 0.9544, 0.4321, 0.9632], ["Zn", 0.3544, 0.0302, 0.9939], ["Zn", 0.8193, 0.267, 0.3773], ["Zn", 0.5631, 0.2226, 0.3013], ["O", 0.3426, 0.1589, 0.6309], ["Ti", 0.4096, 0.7297, 0.4014], ["Zn", 0.8002, 0.5018, 0.9206], ["O", 0.9696, 0.2257, 0.818], ["O", 0.8795, 0.6541, 0.56], ["Zn", 0.1522, 0.7055, 0.8744], ["Zn", 0.6597, 0.2652, 0.8005], ["O", 0.4731, 0.863, 0.4424], ["O", 0.8162, 0.5946, 0.3139], ["O", 0.9586, 0.4525, 0.69]]}, "run_times": ["r²SCAN and HSE06 on the channel's crystal in our DFT code (4 atoms): 11 s on 16 vCPUs (Intel Xeon).", "melt, quench and vibrations of the glass with PET-MAD, 6 runs (132 atoms): 2,173 to 2,420 s each on 4 vCPUs (AMD EPYC).", "r²SCAN relaxation of the glass in our DFT code, 6 runs (132 atoms): 250 to 1,624 s each on 16 vCPUs (AMD EPYC, Intel Xeon).", "levels of the glass in our DFT code, once with HSE06 and twice with dielectric-dependent PBE0, 6 runs (132 atoms): 538 to 2,288 s each on 16 vCPUs (AMD EPYC, Intel Xeon).", "melt and quench of the insulator on the channel with PET-MAD, 10 runs (309 atoms): 741 to 1,540 s each on 16 vCPUs (AMD EPYC, Intel Xeon).", "r²SCAN relaxation of the stack in our DFT code, 10 runs (399 atoms): 475 to 1,483 s each on 16 vCPUs (AMD EPYC, Intel Xeon)."]}